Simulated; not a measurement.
{"material": "amorphous Sb₄₄Te₅₆", "family": "selector and phase-change alloys", "design": {"base": "Sb", "second": "Te", "second_percent": 56, "third": null, "third_percent": 0, "fourth": null, "fourth_percent": 0}, "nominal_atomic_percent": {"Sb": 44.0, "Te": 56.0}, "method": "One cell of this glass, which learned potentials quenched from the melt and DFT then relaxed. One cell's values scatter about the glass's. The melts were cooled under a load, which was chosen to bring six trial glasses near their measured densities. So fast a quench leaves more disorder than a real glass has, and the composition may really crystallise or unmix. VASP then calculated the cells in r²SCAN+rVV10 at one k-point, without spin. A cell counts as relaxed if no force is over 0.15 eV/Å. A learned potential proposes how the ions follow a strain or a field, and directions in which it slides are pinned. That can leave one cell's modulus a fifth too high. The moduli are Voigt's averages, an upper bound. Neighbours are counted within 0.4 Å of the sum of their covalent radii but not across four-membered rings, and their means are over the atoms. The mean bond length averages each kind of bond's median. The formation energy is from the elements' crystals and molecules, whose runs had their own cutoff and k-meshes, with no correction. The electrons' responses are plain r²SCAN's. The spectrum is of independent electrons on a finer mesh, with the empty bands raised by HSE06's shift. Tauc's line is fitted where α is 100,000 to 400,000 per cm. The index is at 1550 nm, from that spectrum alone. The index leaves out the defects' absorption, below the Tauc gap or under 0.25 eV in r²SCAN. A nearly gapless cell's index can be a fifth from the others'.", "check_against_measurements": {"summary": "Against measurements on chalcogenide films and glasses, this method's mean error, and its root-mean-square error in a change, were: density 3% low and 4% (32 cases, and 1 with no value); Young's modulus 14% low and 20% (32 cases); index 7% high and 11% (18 cases); dielectric constant κ 4% high and 24% (8 cases, and 2 with no value); Tauc gap 22% low and 29% (27 cases). Over amorphous materials of all sorts, they were 1% high and 2% for 50 bond lengths, and 1% high and 13% for 53 coordination numbers. Between like materials the Tauc gap did no better than predicting no change. There were too few cases to judge dielectric constant κ. No formation energy or thermal conductivity was compared.", "properties": {"density": {"bar": "met", "least_change_taken_as_resolved": "10%"}, "Young's modulus": {"bar": "missed, with an error in a change of 20%, against a bar of 13% and 44% for predicting no change", "least_change_taken_as_resolved": "22%"}, "refractive index": {"bar": "missed, with an error in a change of 11%, against a bar of 3.5% and 22% for predicting no change", "least_change_taken_as_resolved": "13%"}, "mean bond length": {"bar": "missed, with an error in a change of 2.7% among films, against a bar of 2% and 22% for predicting no change", "least_change_taken_as_resolved": "4%"}, "mean coordination number": {"bar": "missed, with an error in a change of 13% (15% among films), against a bar of 10% and 69% for predicting no change", "least_change_taken_as_resolved": "17%"}}, "failed": {"Tauc gap, between like materials": "an error in a change of 29%, against a bar of 9% and 24% for predicting no change"}}, "atoms_in_the_cell": {"Sb": 44, "Te": 56}, "density_g_per_cm3": 5.986, "youngs_modulus_gpa": 23.967, "mean_coordination": 2.68, "mean_bond_length_angstrom": 2.923, "formation_energy_ev_per_atom": 0.003, "refractive_index": 5.71, "tauc_gap_ev": 0.517, "bulk_modulus_gpa": 19.432, "shear_modulus_gpa": 9.258, "hse06_gap_between_levels_at_gamma_ev": 0.737, "failures": ["It gave no response to a field. The electrons didn't reach self-consistency."], "structure_from_the_learned_potential": {"cubic_cell_side_angstrom": 14.982, "positions_angstrom": {"Sb": [[0.164, 2.733, 2.769], [8.055, 0.594, 8.873], [8.637, 13.941, 4.755], [3.505, 3.726, 0.66], [3.785, 8.434, 12.5], [3.775, 3.424, 4.461], [6.313, 13.029, 3.086], [8.317, 10.307, 7.849], [11.443, 6.029, 2.028], [13.038, 0.18, 0.429], [13.666, 5.698, 9.721], [12.591, 10.863, 7.728], [0.299, 6.589, 5.059], [0.784, 0.856, 14.371], [7.864, 11.854, 0.366], [13.136, 1.474, 10.865], [6.135, 13.559, 13.811], [12.333, 12.233, 3.515], [10.6, 7.423, 9.999], [11.118, 6.314, 6.146], [2.925, 7.927, 5.255], [2.978, 6.468, 8.941], [14.537, 8.608, 3.063], [0.185, 13.959, 5.853], [9.31, 2.942, 5.98], [3.371, 1.043, 8.317], [10.151, 4.482, 12.914], [9.12, 13.574, 10.765], [13.435, 2.733, 6.906], [1.443, 13.114, 2.65], [2.592, 4.294, 12.112], [13.413, 9.395, 14.107], [4.39, 10.383, 8.445], [9.004, 1.407, 0.77], [8.267, 0.383, 12.951], [7.539, 7.25, 1.39], [5.26, 1.233, 6.031], [4.365, 10.158, 1.784], [11.02, 9.887, 0.718], [6.588, 2.586, 12.083], [6.874, 7.589, 4.935], [7.948, 9.647, 11.853], [0.732, 12.848, 10.032], [1.407, 11.354, 13.826]], "Te": [[11.719, 8.418, 3.564], [8.181, 9.439, 3.076], [1.933, 9.247, 7.636], [10.432, 10.321, 9.945], [6.963, 3.312, 7.53], [12.956, 14.898, 4.097], [5.764, 10.143, 5.877], [9.769, 2.411, 11.049], [4.146, 1.875, 13.516], [3.136, 11.55, 11.615], [10.034, 7.369, 14.823], [11.992, 14.671, 12.845], [12.502, 7.446, 12.231], [2.402, 10.684, 3.79], [4.535, 5.819, 6.32], [6.01, 0.205, 1.254], [7.949, 1.582, 3.865], [13.538, 13.879, 8.214], [2.322, 8.94, 0.13], [0.882, 0.928, 11.5], [14.283, 10.964, 5.302], [4.623, 5.808, 13.423], [11.248, 4.491, 8.43], [6.845, 13.747, 7.069], [0.522, 4.135, 8.28], [8.816, 5.47, 3.368], [1.005, 1.779, 5.714], [0.284, 3.571, 14.84], [4.657, 7.421, 2.632], [1.607, 5.19, 2.945], [5.287, 0.315, 10.319], [1.335, 6.948, 11.367], [14.072, 12.019, 1.194], [13.316, 12.097, 11.79], [4.222, 4.02, 9.809], [6.237, 9.31, 14.139], [14.6, 10.17, 10.0], [9.972, 13.587, 1.499], [8.556, 7.458, 7.476], [5.343, 7.976, 9.786], [2.74, 1.482, 2.377], [11.595, 2.7, 0.455], [4.086, 13.773, 4.625], [9.841, 11.282, 13.356], [8.419, 6.309, 11.435], [14.105, 6.988, 0.635], [13.121, 7.916, 7.394], [6.717, 12.095, 10.933], [10.16, 11.134, 5.911], [7.782, 3.933, 14.528], [10.458, 0.641, 7.153], [2.679, 13.224, 7.761], [13.334, 4.012, 12.051], [12.777, 4.26, 4.592], [3.117, 13.052, 0.354], [5.705, 4.005, 2.504]]}}, "structure_relaxed_by_dft": {"cubic_cell_side_angstrom": 15.137, "positions_angstrom": {"Sb": [[0.085, 2.464, 3.242], [8.125, 0.798, 9.048], [8.844, 14.104, 4.549], [3.467, 3.591, 0.74], [3.901, 8.391, 12.559], [3.779, 3.364, 4.634], [6.434, 13.232, 3.041], [8.364, 10.279, 7.841], [11.284, 6.097, 1.995], [13.34, 0.445, 0.273], [13.867, 5.816, 9.78], [12.6, 10.988, 7.687], [0.156, 6.603, 5.151], [0.886, 0.938, 14.17], [8.217, 12.058, 0.585], [13.028, 1.534, 10.929], [6.337, 13.678, 14.177], [12.559, 12.289, 3.458], [10.535, 7.494, 9.975], [11.118, 6.424, 6.107], [2.756, 7.961, 5.351], [2.973, 6.301, 9.032], [14.597, 8.593, 3.047], [0.162, 14.072, 5.925], [9.351, 3.139, 5.937], [3.534, 1.028, 8.442], [10.272, 4.71, 12.987], [9.201, 13.826, 10.969], [13.132, 2.715, 7.134], [1.413, 13.21, 2.588], [2.708, 4.293, 12.233], [13.731, 9.26, 14.204], [4.345, 10.332, 8.602], [9.234, 1.598, 0.797], [8.355, 0.368, 13.216], [7.488, 7.537, 1.224], [5.404, 1.056, 6.133], [4.328, 10.196, 1.755], [11.389, 10.01, 0.639], [6.729, 2.616, 12.4], [6.727, 7.693, 4.852], [8.428, 9.818, 12.274], [0.635, 13.006, 10.092], [1.448, 11.388, 13.954]], "Te": [[11.772, 8.373, 3.614], [8.119, 9.557, 3.115], [1.878, 9.191, 7.767], [10.471, 10.385, 9.963], [7.063, 3.38, 7.584], [13.01, 14.944, 4.133], [5.689, 10.177, 6.005], [9.832, 2.607, 11.186], [4.183, 1.831, 13.717], [3.073, 11.416, 11.654], [10.085, 7.654, 14.888], [12.192, 14.81, 12.98], [12.695, 7.667, 12.149], [2.308, 10.768, 3.741], [4.406, 5.873, 6.394], [6.183, 0.334, 1.298], [8.058, 1.651, 3.89], [13.679, 14.083, 8.259], [2.34, 8.953, 0.09], [0.711, 1.006, 11.334], [14.443, 11.022, 5.339], [4.652, 5.77, 13.715], [11.409, 4.683, 8.543], [7.134, 14.063, 7.114], [0.672, 4.47, 8.24], [8.819, 5.577, 3.382], [0.834, 1.782, 5.931], [0.653, 3.646, 14.872], [4.713, 7.441, 2.644], [1.52, 4.996, 3.23], [5.519, 0.27, 10.376], [1.472, 6.996, 11.616], [14.249, 12.245, 1.104], [13.455, 12.15, 11.767], [4.461, 4.031, 9.964], [6.412, 9.611, 14.394], [14.629, 10.309, 9.899], [10.222, 13.911, 1.692], [8.633, 7.387, 7.573], [5.455, 8.075, 9.927], [2.798, 1.375, 2.555], [11.805, 2.895, 0.267], [4.283, 13.701, 4.896], [10.28, 11.657, 13.642], [8.386, 6.431, 11.543], [14.237, 6.936, 0.686], [13.045, 8.052, 7.478], [6.981, 12.112, 11.22], [10.07, 11.175, 5.834], [7.94, 4.042, 14.708], [10.77, 0.939, 7.165], [2.642, 13.464, 7.728], [13.419, 4.077, 12.088], [12.666, 3.907, 4.603], [3.136, 13.14, 0.357], [5.726, 4.117, 2.88]]}}, "run_times": ["melt and quench on a learned NEP in LAMMPS, and an anneal on PET-MAD-S 1.6, 6 runs (100 atoms): 872 to 1,255 s each on 4 vCPUs (AMD EPYC, Intel Xeon).", "r²SCAN+rVV10 relaxation in VASP, 6 runs (100 atoms): 912 to 1,664 s each on 16 vCPUs (AMD EPYC, Intel Xeon).", "r²SCAN response to a field in VASP (100 atoms): 2,265 s on 16 vCPUs (Intel Xeon).", "r²SCAN+rVV10 force constants in VASP (100 atoms): 594 s on 16 vCPUs (Intel Xeon).", "r²SCAN+rVV10 elastic constants in VASP, 6 runs (100 atoms): 892 to 1,407 s each on 16 vCPUs (AMD EPYC, Intel Xeon).", "HSE06 levels in VASP, 4 runs (100 atoms): 155 to 217 s each on 16 vCPUs (AMD EPYC, Intel Xeon).", "r²SCAN optical spectrum in VASP, 4 runs (100 atoms): 414 to 1,736 s each on 16 vCPUs (AMD EPYC, Intel Xeon).", "r²SCAN response to a field in VASP, with no result, 3 runs: 61 to 6,497 s each on 16 vCPUs (AMD EPYC, Intel Xeon)."]}